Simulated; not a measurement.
{"formula": "MnFeF5·2H2O", "space_group": "Imma", "property": "a calculation that gave no result", "of": {"calculation": "magnetocrystalline anisotropy", "settings": {"functional": "r2SCAN", "self-consistent": false}}, "method": {"name": "magnetocrystalline anisotropy, for the crystal as relaxed in r²SCAN+U (U = 1.7 eV on Mn and 2.5 eV on Fe)", "program": "dft"}, "notes": ["The remaining notes are on the crystal's structure and ground state.", "In our tests on five chlorides and bromides, the gap in r²SCAN with a U was up to 1.5 eV too narrow. We have tested no fluoride, whose gap may be several eV too narrow.", "r²SCAN+U can choose the wrong magnetic order, or give one to a crystal that really has none."], "caution": "The crystal's structure or ground state is in some doubt; see the notes after the results.", "structure": {"cell": {"a": 7.58, "b": 10.953, "c": 6.614}, "sites": [["Mn", "4a", 0, 0, 0], ["Fe", "4c", 0.25, 0.25, 0.25], ["O", "8h", 0, 0.0678, 0.6948], ["H", "16j", 0.1024, 0.0897, 0.6142], ["F", "4e", 0, 0.25, 0.3269], ["F", "16j", 0.2085, 0.1243, 0.0504]], "relaxed_in": "r²SCAN+U (U = 1.7 eV on Mn and 2.5 eV on Fe)", "starting_structure": "a measured one from the Crystallography Open Database"}, "ground_state": {"method": "r²SCAN+U", "program": "dft", "energy_above_hull_meV_per_atom": 0, "magnetic_order": "ferrimagnetic"}, "notes_on_the_results": {"notes": ["The anisotropy is not settled, since the spins' response to spin–orbit coupling comes out unstable. An unstable response may be the method's fault, or the calculated collinear order may be no minimum.", "The remaining notes are on the crystal's structure and ground state.", "A non-collinear magnetic order, of which none was calculated, is likely to be lower."]}, "run_times": {"this_calculation": ["r²SCAN single point with force-theorem magnetic anisotropy, stopped by an error, 3 runs (26 atoms, 45 k-points, spin-polarised): 28 to 40 s each on 16 vCPUs (AMD EPYC), summing to 99 s."]}}